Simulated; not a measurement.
{"formula": "Cu3Au8Zn2", "space_group": "Cmmm", "property": "relaxed structure and formation energy", "method": {"name": "r²SCAN", "program": "our DFT code", "known_error": "On alloys and other crystals with few anions or none in our tests, it missed measured formation enthalpies by 0.05 eV per atom and volumes by 1.5% on average. Its competing phases and elements may have used any of our builds. Put on one zero, their energies agreed within 0.13 meV per atom in nine of ten, but about one magnetic run in fifty ended in another state."}, "notes": ["A learned potential took the relaxation's first steps, and DFT finished it. No distortion of lower symmetry was looked for, except any that an order of spins or orbitals brings, so the crystal may be unstable against one.", "The values with spin–orbit coupling rest on a further run, with no atom moved. All the others leave it out. In our tests on six compounds, our DFT code and VASP differed by 0.01 eV per atom on average in the coupling's effect on the formation energy.", "The hull is built from a list of measured and predicted phases of these elements, in the same method. Most of those were relaxed by a learned potential and then loosely by DFT, which in a few left the potential's cell as it was.", "In our tests the cohesive energies of 22 transition metals missed by 0.4 eV per atom on average, and a compound carries its elements' errors in proportion.", "The states at the Fermi level are averaged over about 0.1 eV.", "A label such as Cu1 counts that element's sites, in the structure's order.", "The formation energy is relative to fcc Cu, fcc Au and hcp Zn.", "Our list of phases has no other structure of this formula, so none was compared."], "values": {"formation_energy_eV_per_atom": -0.05, "energy_above_hull_meV_per_atom": 63, "cohesive_energy_eV_per_atom": 3.28, "band_gap_eV": 0.0, "states_at_fermi_level_per_eV_per_atom": 0.25, "unenhanced_sommerfeld_coefficient_mJ_per_K2_per_mol_of_atoms": 0.58, "density_g_per_cm3": 14.11, "volume_Å3_per_atom": 17.18, "magnetic_order": "none", "formation_energy_with_spin_orbit_eV_per_atom": -0.063, "band_gap_with_spin_orbit_eV": 0.0, "states_at_fermi_level_with_spin_orbit_per_eV_per_atom": 0.25, "dimensions_of_bonding": 3, "is_polar": false, "nearest_neighbours_Å": {"Au–Zn": 2.64, "Cu–Au": 2.66}, "neighbours": {"Cu1": "8 Au (4 at 2.66 and 4 at 2.71 Å) and 4 Cu at 2.79 Å [cuboctahedron]", "Cu2": "8 Au (2 at 2.66, 4 at 2.67 and 2 at 2.68 Å) and 2 Cu at 2.79 Å", "Au1": "2 Zn at 2.66 Å, 4 Cu (2 at 2.68 and 2 at 2.71 Å) and 4 Au at 2.82 Å", "Au2": "2 Cu at 2.66 Å, 2 Zn at 2.67 Å and 4 Au at 2.77 Å", "Au3": "2 Zn at 2.64 and 2.68 Å, 3 Cu (1 at 2.66 and 2 at 2.67 Å) and 4 Au (2 at 2.77 and 2 at 2.82 Å)", "Zn": "8 Au at 2.64 to 2.68 Å [distorted cube]"}, "shortest_distances_of_other_pairs_Å": {"Cu–Zn": 3.59, "Zn–Zn": 3.9}, "lowest_mixture_of_other_formulas": [{"formula": "Au3Zn", "space_group": "Cmce", "share_of_atoms": 0.462, "formation_energy_eV_per_atom": -0.149, "structure_is_from": "the Materials Project"}, {"formula": "CuAu", "space_group": "P4/mmm", "share_of_atoms": 0.385, "formation_energy_eV_per_atom": -0.055, "structure_is_from": "the Materials Project"}, {"formula": "CuAu2Zn", "space_group": "Fm-3m", "share_of_atoms": 0.154, "formation_energy_eV_per_atom": -0.153, "structure_is_from": "the Materials Project"}], "energy_above_that_mixture_meV_per_atom": 63}, "structure": {"cell": {"a": 7.796, "b": 14.351, "c": 3.992}, "sites": [["Cu", "2a", 0, 0, 0], ["Cu", "4h", 0.2506, 0, 0.5], ["Au", "4j", 0, 0.1278, 0.5], ["Au", "4j", 0, 0.3733, 0.5], ["Au", "8p", 0.2454, 0.3761, 0], ["Zn", "4i", 0, 0.2499, 0]], "relaxed_in": "r²SCAN", "before_relaxation": {"source": "a calculated one from the Alexandria database", "space_group": "Cmmm", "cell": {"a": 8.187, "b": 14.729, "c": 3.855}, "sites": [["Cu", "2a", 0, 0, 0], ["Cu", "4h", 0.2407, 0, 0.5], ["Au", "4j", 0, 0.128, 0.5], ["Au", "4j", 0, 0.3873, 0.5], ["Au", "8p", 0.2491, 0.3706, 0], ["Zn", "4i", 0, 0.2553, 0]]}}, "notes_on_the_results": {"notes": ["No lower state came from starting with parallel spins."]}, "run_times": {"relaxation_and_ground_state": ["The learned potential PET-MAD, first guess at the structure, which DFT may not use (13 atoms): 20 s on 4 vCPUs (Intel Xeon).", "Our DFT code, r²SCAN single point, 4 runs (13 atoms): from 24 s (168 k-points, light settings) to 42 s (168 k-points, spin-polarised, light settings) on 4 vCPUs (Intel Xeon), summing to 2.2 min.", "Our DFT code, r²SCAN single point (13 atoms, 400 k-points): 18 s on 16 vCPUs (Intel Xeon).", "Our DFT code, r²SCAN relaxation (13 atoms, 168 k-points, 6 steps): 18 s on 16 vCPUs (Intel Xeon).", "Our DFT code, r²SCAN single point with band energies (13 atoms, 210 k-points, bands at 197 k-points): 39 s on 16 vCPUs (Intel Xeon).", "Our DFT code, r²SCAN single point with density of states (13 atoms, 80 k-points, 640-point k-mesh for the density of states): 15 s on 16 vCPUs (Intel Xeon).", "Our DFT code, r²SCAN+SOC single point with density of states (13 atoms, 80 k-points, 640-point k-mesh for the density of states): 48 s on 16 vCPUs (Intel Xeon).", "Together these used 47 vCPU-minutes."]}}